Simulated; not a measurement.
{"formula": "Mg", "space_group": "P6_3/mmc", "property": "the elastic constants, and the bulk, shear and Young's moduli", "method": {"name": "small strains, starting from the crystal as relaxed in BEEF-vdW", "program": "VASP 6.6.1", "run_in": "BEEF-vdW", "as_run": ["VASP strained the relaxed crystal, in BEEF-vdW."], "in_general": "The cell is strained slightly along each independent direction, its atoms are relaxed, and the elastic constants are read from the stresses, in the ground state's own method and magnetic order. The moduli are Hill's means for a dense polycrystal at 0 K. They say how a perfect crystal gives at first, and nothing of when it yields or breaks. Our DFT code, VASP or ABINIT gives the forces and stresses, and our own scripts fit the constants to them. Outside our DFT code they also relax the atoms, and they correct VASP's stress for its cutoff."}, "notes": ["VASP strained the relaxed crystal, in BEEF-vdW."], "structure": {"cell": {"a": 3.186, "c": 5.232}, "sites": [["Mg", "2c", "1/3", "2/3", 0.25]], "relaxed_in": "BEEF-vdW", "starting_structure": "a measured one from the Crystallography Open Database"}, "values": {"bulk_modulus_in_GPa": 35, "shear_modulus_in_GPa": 18, "Young's_modulus_in_GPa": 47}, "notes_on_the_results": {"notes": ["Elastic constants in GPa (atoms relaxed under strains of about 2%, x along a and y in the plane of a and b): C₁₁ = 61.0, C₁₂ = 25.2, C₁₃ = 21.0, C₃₃ = 61.5, C₄₄ = 17.3.", "A polycrystal, by Hill's mean: bulk modulus 35.3 GPa, shear modulus 18.2 GPa, Young's modulus 46.6 GPa, Poisson's ratio 0.28."]}, "run_times": {"this_calculation": ["The learned potential PET-OMat, finite-difference Hessian to precondition DFT's relaxation, 4 runs (2 atoms): 1 to 9 s each on 4 vCPUs (AMD EPYC), summing to 20 s.", "VASP, BEEF-vdW relaxation in a fixed cell for the elastic constants, 4 runs (2 atoms, 10,816 k-points): from 58 s (1 step) to 15 min (6 steps) on 16 vCPUs (AMD EPYC), summing to 23 min.", "Together these used 6.1 vCPU-hours."]}}